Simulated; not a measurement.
{"formula": "YCoSi", "space_group": "Pnma", "property": "relaxed structure and formation energy", "method": {"name": "r²SCAN", "program": "dft", "known_error": "On magnetic metals in our tests, it missed measured formation enthalpies by 0.08 eV per atom and volumes by 2% on average. Its competing phases and elements may have used any of our builds. Put on one zero, their energies agreed within 0.13 meV per atom in nine of ten, but about one magnetic run in fifty ended in another state."}, "notes": ["A learned potential took the relaxation's first steps, and DFT finished it. No distortion of lower symmetry was looked for, except any that an order of spins or orbitals brings, so the crystal may be unstable against one.", "In our tests the cohesive energies of 22 transition metals missed by 0.4 eV per atom on average, and a compound carries its elements' errors in proportion.", "The states at the Fermi level are averaged over about 0.1 eV.", "The formation energy is relative to hcp Y (ferromagnetic in r²SCAN, unlike the real metal; the moments lower that metal by about 40 meV per Y atom), ferromagnetic fcc Co (lower in r²SCAN than its usual form) and diamond Si.", "The relaxed crystal is itself among the listed phases, one from the Materials Project.", "r²SCAN puts the magnetic metals Cr, Fe and Co too low in energy beside many of their compounds, so one that has been made can seem unstable, most of all where that element is among its competing phases. In our tests, the formation energies of CoSb, Co₂P, Zr₂Co, HfCo₂, FeGe, FeSi and Cr₃Si lay about 0.1 to 0.2 eV per atom above measured ones, but those of Pt's alloys with Cr or Fe (CrPt₃, FePt, FePt₃ and Fe₃Pt) lay about as far below.", "r²SCAN can give a metal moments that are too large, or that the real one lacks, and can choose the wrong order."], "values": {"formation_energy_eV_per_atom": -0.661, "energy_above_hull_meV_per_atom": 51, "cohesive_energy_eV_per_atom": 5.17, "band_gap_eV": 0.0, "states_at_fermi_level_per_eV_per_atom": 0.7, "unenhanced_sommerfeld_coefficient_mJ_per_K2_per_mol_of_atoms": 1.64, "density_g_per_cm3": 5.8, "volume_Å3_per_atom": 16.79, "magnetic_order": "antiferromagnetic", "kind_of_order_is_decided_in_this_method": true, "net_moment_μB_per_formula_unit": 0.0, "dimensions_of_bonding": 3, "is_polar": false, "nearest_neighbours_Å": {"Co–Si": 2.41, "Y–Co": 2.83}, "neighbours": {"Y": "6 Co (4 at 2.83 to 2.90 and 2 at 3.40 Å), 6 Si at 2.93 to 3.09 Å and 4 Y (2 at 3.41 and 2 at 3.54 Å)", "Co": "4 Si (1 at 2.41, 2 at 2.43 and 1 at 2.51 Å), 6 Y (4 at 2.83 to 2.90 and 2 at 3.40 Å) and 2 Co at 3.13 Å", "Si": "4 Co (1 at 2.41, 2 at 2.43 and 1 at 2.51 Å) and 6 Y at 2.93 to 3.09 Å"}, "shortest_distances_of_other_pairs_Å": {"Si–Si": 3.69}, "lowest_mixture_of_other_formulas": [{"formula": "YCo2Si2", "space_group": "I4/mmm", "share_of_atoms": 0.563, "formation_energy_eV_per_atom": -0.76, "structure_is_from": "the Materials Project"}, {"formula": "Y5Si3", "space_group": "P6_3/mcm", "share_of_atoms": 0.288, "formation_energy_eV_per_atom": -0.784, "structure_is_from": "the Materials Project"}, {"formula": "Y3Co8", "space_group": "Im-3m", "share_of_atoms": 0.149, "formation_energy_eV_per_atom": -0.14, "structure_is_by_analogy": true}], "energy_above_that_mixture_meV_per_atom": 14}, "structure": {"cell": {"a": 6.907, "b": 4.207, "c": 6.933}, "sites": [["Y", "4c", 0.0192, 0.25, 0.193], ["Co", "4c", 0.3473, 0.25, 0.9311], ["Si", "4c", 0.194, 0.25, 0.603]], "relaxed_in": "r²SCAN", "before_relaxation": {"source": "a calculated one from the Materials Project", "space_group": "Pnma", "cell": {"a": 6.871, "b": 4.156, "c": 6.948}, "sites": [["Y", "4c", 0.0165, 0.25, 0.1899], ["Co", "4c", 0.355, 0.25, 0.937], ["Si", "4c", 0.194, 0.25, 0.6036]]}}, "notes_on_the_results": {"notes": ["The hull is built from a list of measured and predicted phases of these elements, in the same method. Most of those were relaxed by a learned potential and then loosely by DFT, which in a few left the potential's cell as it was. Where a further search of such a phase's structure and magnetic order ended lower and lowers the hull, that result counts.", "The crystal lies 51 meV per atom above another structure of this formula, one built by analogy with a form of TbCoSi, in space group P4/nmm. That structure has a formation energy of −0.712 eV per atom and 17.5 Å³ per atom, and is listed with 6 atoms in its primitive cell. On its own mesh of k-points, that structure's gap is zero in r²SCAN."]}, "run_times": {"relaxation_and_ground_state": ["The learned potential PET-OMat, first guess at the structure, which DFT may not use (12 atoms): 9 s on 4 vCPUs (AMD EPYC).", "r²SCAN single point, 15 runs: from 7 s (12 atoms, 224 k-points, light settings) to 1.8 min (12 atoms, 224 k-points, spin-polarised, light settings) on 4 vCPUs, summing to 9.6 min.", "r²SCAN single point, 12 runs (spin-polarised): from 11 s (12 atoms, 224 k-points, light settings) to 90 s (24 atoms, 120 k-points, light settings) on 16 vCPUs, summing to 6.6 min.", "r²SCAN single point, 4 runs (spin-polarised): from 3 s (24 atoms, 120 k-points, light settings) to 4 s (24 atoms, 216 k-points) on one H100 GPU, summing to 14 s.", "r²SCAN relaxation, 5 runs (spin-polarised): from 15 s (12 atoms, 192 k-points, 6 steps) to 58 s (24 atoms, 96 k-points, 6 steps) on 16 vCPUs (AMD EPYC), summing to 3.1 min.", "r²SCAN relaxation, 2 runs (12 atoms, spin-polarised): 81 s (180 k-points, 7 steps) and 1.9 min (192 k-points, 6 steps) on 4 vCPUs (Intel Xeon Platinum 8488C).", "r²SCAN single point, with its SCF unconverged (12 atoms, 224 k-points, spin-polarised, light settings): 10 min on 4 vCPUs (Intel Xeon Platinum 8488C).", "r²SCAN single point (12 atoms, 224 k-points, spin-polarised, light settings): 83 s on 16 vCPUs (AMD EPYC).", "r²SCAN single point (12 atoms, 224 k-points, spin-polarised, light settings): 75 s on 4 vCPUs (AMD EPYC 9R45).", "r²SCAN single point with band energies (12 atoms, 432 k-points, bands at 311 k-points, spin-polarised): 83 s on 4 vCPUs (Intel Xeon 6975P-C).", "Together these used 4.7 vCPU-hours and 14 s of an H100."]}}